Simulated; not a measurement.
{"formula": "GeAsSe", "space_group": "Pnna", "property": "point defect", "of": {"defect": "P on Se's site"}, "method": {"name": "r²SCAN+rVV10 supercell at one k-point, searched from several starting structures in PBEsol, corrected for its size, and set against HSE06's band edges, with the energies of the states that are stable or nearly so from a larger supercell of 96 atoms", "program": "VASP 6.6.1, with our DFT code for the band edges and the permittivity, and pydefect 0.10.1 for the correction", "known_error": "Twenty-four acceptors' levels were 0.26 eV from measured ones on average, and mostly too deep; formation energies were 0.5 eV off for Schottky and Frenkel pairs, nearly all in halides, and a like calculation of neutral oxygen vacancies was 0.8 eV off; those tests had no larger supercell, with which 21 acceptors' error fell from 0.22 to 0.16 eV."}, "notes": ["Charges from +1 to −1 were calculated, in a supercell of 48 atoms whose images lie 10.2 Å apart. There, at one mean-value k-point, away from Γ, VASP relaxed eleven defect structures with PBEsol, and then, with r²SCAN+rVV10, the best at each charge that the defect held. A relaxation stops, often at its first step in the second functional, once it is predicted to gain under 4 meV more in the first or 8 meV in the second, and that gain is counted. One that runs out of steps may have up to 50 meV left. The size correction (after Kumagai and Oba) uses a static permittivity of 7.4 to 12.9 by axis.", "Only the nearest neighbours are listed, so longer bonds may be left out.", "The remaining notes are on the crystal's structure and ground state.", "The gap in r²SCAN+rVV10 is typically 20 to 30% too narrow, by our tests."], "caution": "Some of these results are doubtful; see the notes after them.", "structure": {"cell": {"a": 5.085, "b": 10.188, "c": 11.907}, "sites": [["Ge", "4c", 0.25, 0, 0.2343], ["Ge", "4d", 0.7052, 0.25, 0.25], ["As", "8e", 0.0785, 0.5855, 0.8688], ["Se", "8e", 0.0716, 0.6566, 0.39]], "relaxed_in": "r²SCAN+rVV10", "starting_structure": "a measured one from the Crystallography Open Database"}, "values": {"host_band_gap_eV": 2.27, "stable_charges": [1, 0, -1], "transition_levels": [{"charges": "+1/0", "above_valence_band_eV": 0.58, "below_conduction_band_eV": 1.69}, {"charges": "0/-1", "above_valence_band_eV": 1.06, "below_conduction_band_eV": 1.2}], "formation_energy_with_fermi_level_at_valence_band_top_eV": {"+1": 0.48, "0": 1.06, "-1": 2.12}, "formation_energy_with_fermi_level_in_mid_gap_eV": 0.99, "growth_for_these_energies": {"favours_the_defect": "most", "chemical_potentials_from_elements_at_0_K_eV": {"P": 0.0, "Se": -0.5}, "in_equilibrium_with": ["elemental P", "solid GeAs from the Materials Project"]}, "unpaired_electrons": {"+1": 0, "0": 1, "-1": 0}, "capture_of_a_carrier": {"charge_before": 0, "captures": "electron", "zero_phonon_line_eV": 1.2, "relaxation_energy_eV": 0.18, "mean_phonon_energy_meV": 26, "huang_rhys_factor": 7.1, "classical_barrier_to_nonradiative_capture_eV": 1.41, "emission_peak_if_radiative_eV": 1.02, "emission_width_at_300_K_eV": 0.24}}, "ground_state": {"method": "r²SCAN+rVV10", "program": "our DFT code", "energy_above_hull_meV_per_atom": 0, "magnetic_order": "none"}, "notes_on_the_results": {"notes": ["Aligned by the mean electrostatic potential, HSE06's valence-band top lies 0.21 eV below r²SCAN+rVV10's, and its conduction-band bottom 0.25 eV above r²SCAN+rVV10's, whose gap is 1.81 eV with the supercell's settings. Unless it is said below, a deep level stays put while those edges move, so its depth changes by that edge's shift.", "With r²SCAN+rVV10, VASP also relaxed the states that are stable or nearly so in a larger supercell, of 96 atoms whose images lie 14.4 Å apart, and corrected them likewise. That changed their energies by −0.03 eV at +1, 0.00 eV at 0 and +0.05 eV at −1. The results include those changes, while the structures, the relaxation that follows a capture and any other state's energy are the first cell's. Counting from the valence-band top, the first cell alone gave (+1/0) at 0.54 eV; (0/−1) at 1.01 eV.", "At a charge of −1, it has 2 Ge at 2.26 Å, where Se had 2 Ge at 2.37 Å. At a charge of 0, with one unpaired electron and 57% of the atoms' spin on one P, it has 2 Ge at 2.31 Å, where Se had 2 Ge at 2.37 Å. At a charge of +1, it has 2 Ge at 2.32 Å and 1 Se at 2.37 Å, where Se had 2 Ge at 2.37 Å, and lies 0.8 Å off the site, and one Se atom has moved 0.8 Å towards the defect's site.", "At a charge of 0 the defect can capture an electron from the conduction-band bottom, which frees 1.20 eV. The atoms then move, by 2.0 amu^½ Å in mass-weighted distance, and give 0.18 eV to phonons, so the emission peaks at 1.02 eV. Of that relaxation, 0.04 eV is the correction for the cell's size, mostly for the ions' polarisation beyond it. The motion and its forces are only those within the cell. By the forces that set off that motion, the phonons' mean energy is 26 meV, and so the Huang–Rhys factor is 7.1. That makes the band 0.16 eV wide at half its height in the cold, and 0.24 eV at 300 K. The two states' parabolas cross 1.4 eV up, which is the classical barrier to capture without light. Any error in HSE06's gap passes into these energies. Stiff modes rule the phonons' mean energy, so the Huang–Rhys factor is a lower bound. In our tests in GaN, this method's emission peaks were 0.15 to 0.9 eV too low.", "At a charge of +1 at least one starting structure didn't settle, or rearranged the whole cell, and is left out.", "With the Fermi level less than 0.14 eV below the conduction-band bottom its energy is below zero, so it would form until it had pushed the Fermi level back."]}, "run_times": {"this_property": ["Our DFT code, r²SCAN single point (24 atoms, 16 k-points): 13 s on 4 vCPUs (AMD EPYC).", "Our DFT code, r²SCAN single point (24 atoms, 72 k-points): 9 s on 16 vCPUs (AMD EPYC).", "Our DFT code, r²SCAN single point with band energies, 3 runs (24 atoms, 16 k-points): from 11 s (bands at 36 k-points) to 13 s (bands at 52 k-points) on 16 vCPUs (AMD EPYC), summing to 36 s.", "Our DFT code, r²SCAN single point with band energies (24 atoms, 32 k-points, bands at 4 k-points): 28 s on 4 vCPUs (AMD EPYC).", "Our DFT code, HSE06 single point with band energies (24 atoms, 20 k-points, bands at 10 k-points): 6.6 min on 32 vCPUs (AMD EPYC).", "Our DFT code, r²SCAN DFPT Γ-point phonons, permittivity and Born charges with their ground state (24 atoms, 36 k-points, further k-points of its own for the field's response): 2.3 min on 16 vCPUs (AMD EPYC).", "pydefect, finite-size charge corrections, 14 runs: 2 to 4 s each on 4 vCPUs, summing to 35 s.", "Its runs, timed or not, include those on the perfect crystal, and any on an element, but not those behind its hull of competing phases."]}}